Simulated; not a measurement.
{"formula": "ZnSc4N2S", "space_group": "P-6m2", "property": "vacancy", "of": {"defect": "S vacancy", "charge": 0}, "method": {"name": "r²SCAN supercell, relaxed in a fixed cell", "program": "dft", "known_error": "In 25 pure metals the vacancy's energy was 0.3 eV from the measured one on average and up to 1.1 eV off; no alloy or metallic compound was checked, and of magnetic compounds only two oxides, whose O vacancies were 0.3 and 0.9 eV too high."}, "notes": ["It is in a supercell of 72 atoms that repeats every 9.9 Å.", "In the compound the chemical potential of S is at most its element's, and wherever it is lower, the vacancy costs less by as much."], "values": {"formation_energy_with_its_atom_put_in_its_element_eV": 4.2, "the_same_with_no_atom_moved_eV": 4.36, "element_as": "orthorhombic S₈ (space group Fddd)", "change_of_net_moment_muB": 0.0}, "structure": {"cell": {"a": 3.3, "c": 12.816}, "sites": [["Zn", "1a", 0, 0, 0], ["Sc", "2g", 0, 0, 0.3618], ["Sc", "2h", "1/3", "2/3", 0.1727], ["N", "2i", "2/3", "1/3", 0.2719], ["S", "1d", "1/3", "2/3", 0.5]], "relaxed_in": "r²SCAN", "starting_structure": "a calculated one from the Open Quantum Materials Database"}, "ground_state": {"method": "r²SCAN", "program": "dft", "energy_above_hull_meV_per_atom": 107, "magnetic_order": "none"}, "notes_on_the_results": {"notes": ["Relaxing moves the nearest atoms: 6 Sc by under 0.01 Å.", "A learned potential (PET-OMat) gave DFT its first guess, and found no other low minimum by pushing the atoms around this vacancy."]}, "run_times": {"this_property": ["The learned potential PET-OMat, relaxations of a supercell with a vacancy (71 atoms, 1 defect position): 45 s on 16 vCPUs (AMD EPYC).", "r²SCAN relaxation in a fixed cell, 2 runs (3×3×3 k-mesh): 71 s (71 atoms, 6 steps) and 78 s (72 atoms, 4 steps) on 16 vCPUs (Intel Xeon).", "r²SCAN single point, 5 runs: from 17 s (71 atoms, 3×3×3 k-mesh) to 2.4 min (71 atoms, 3×3×3 k-mesh, spin-polarised) on 16 vCPUs, summing to 8.4 min.", "r²SCAN single point, 2 runs (8 atoms): 13 s (243 k-points) and 38 s (1,620 k-points) on 4 vCPUs (Intel Xeon).", "Together these used 3.2 vCPU-hours.", "Its runs, timed or not, include those on the perfect crystal, but not any shared ones behind its element's energy."]}}